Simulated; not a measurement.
{"formula": "Zr2NiRuSb2", "space_group": "I-42d", "property": "Bader charges", "method": {"name": "r²SCAN, with Bader's analysis of the density", "program": "our DFT code", "known_error": "In our tests on over 100 crystals, our DFT code's and VASP's mean charges of an element differed by 0.01 e in the median, and by about 0.3 e at most, in perchlorates, where our DFT code's match a calculation with all the electrons."}, "notes": ["A Bader charge is not an oxidation state: in a salt it's usually smaller, and in an alloy it also counts how the atoms share the space.", "Our own script averages the atoms' charges, and gives any maximum of the density on a bond between two like atoms of a non-metal or metalloid to those atoms.", "The values leave out spin–orbit coupling."], "caution": "The crystal's structure or ground state is in some doubt; see the notes after the results.", "structure": {"cell": {"a": 6.215, "c": 12.415}, "sites": [["Zr", "8d", 0.2473, 0.25, 0.125], ["Ni", "4a", 0, 0, 0], ["Ru", "4b", 0, 0, 0.5], ["Sb", "8d", 0.7535, 0.25, 0.125]], "relaxed_in": "r²SCAN", "starting_structure": "a calculated one from the Open Quantum Materials Database"}, "values": {"mean_charges_e": {"Zr": 1.57, "Ni": -0.88, "Ru": -1.27, "Sb": -0.5}, "mean_basin_volumes_Å3": {"Zr": 14.9, "Ni": 16.4, "Ru": 21.4, "Sb": 26.1}}, "ground_state": {"method": "r²SCAN", "program": "our DFT code", "energy_above_hull_meV_per_atom": 0, "magnetic_order": "none"}, "notes_on_the_results": {"notes": ["The remaining notes are on the crystal's structure and ground state.", "Without spin–orbit coupling, a narrow gap in r²SCAN of a compound of Sb, Te, Hg or Tl can be too wide as well as too narrow."]}, "run_times": {"this_property": ["Our DFT code, r²SCAN single point with Bader charges (12 atoms, 144 k-points): 44 s on 4 vCPUs (AMD EPYC)."]}}